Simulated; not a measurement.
{"formula": "Ag6SbAsS6", "space_group": "R3", "property": "spin–orbit splittings at the band edges", "method": {"name": "r²SCAN with spin–orbit coupling", "program": "dft", "known_error": "In our tests on 11 semiconductors with no atom heavier than tellurium, r²SCAN's split-off energies were typically 5% under the measured ones (in Carrier and Wei, arXiv:cond-mat/0403409), while its gaps are usually too narrow, and its spin splittings have had only one test against measurement (Sakano et al., arXiv:1205.3005)."}, "notes": ["The bands, and so the gap, were made self-consistent with spin–orbit coupling, with no atom moved.", "Coordinates of k are in the reciprocal axes of the conventional cell.", "The remaining notes are on the crystal's structure and ground state.", "r²SCAN puts Cu's and Ag's filled d levels too high, so such a compound's gap is typically 0.6 to 1.1 eV too narrow, and can close."], "structure": {"cell": {"a": 10.862, "c": 9.166}, "sites": [["Ag", "9b", 0.027, 0.6111, 0], ["Ag", "9b", 0.0453, 0.4046, 0.4709], ["Sb", "3a", 0, 0, 0.1154], ["As", "3a", 0, 0, 0.6011], ["S", "9b", 0.2137, 0.1028, 0.4823], ["S", "9b", 0.2098, 0.7704, 0.648]], "relaxed_in": "r²SCAN", "starting_structure": "a calculated one from the Materials Project"}, "values": {"r²SCAN_gap_without_the_coupling_eV": 1.25, "r²SCAN_gap_with_the_coupling_eV": 1.24, "valence_top_at": "Γ", "conduction_bottom_at": "near k = (0.5, 0.48, 0)", "valence_spin_splitting_meV": 0, "valence_spin_splitting_coefficient_α_eV_Å": "under 0.05", "conduction_spin_splitting_meV": 4, "conduction_spin_splitting_coefficient_α_eV_Å": 0.21}, "ground_state": {"method": "r²SCAN", "program": "dft", "energy_above_hull_meV_per_atom": 7, "magnetic_order": "none"}, "notes_on_the_results": {"notes": ["Without the coupling, neither edge is a threefold level that lies clear of the other bands, so no split-off energy is given.", "Spins at the valence edge: the band's two branches lie within 1 meV of each other. Near Γ they have no splitting that is linear in k, or one with a coefficient under 0.05 eV Å. The fit gives about 0.040, which is too small to be resolved here.", "Spins at the conduction edge: the band's two branches lie 4.3 meV apart. The edge lies 0.010 Å⁻¹ from the zone-boundary point k = (0.5, 0.5, 0), where time reversal makes them meet, and 1.0 meV lower than the band there. Near that point they part by 2αk, with a linear coefficient α of 0.21 eV Å roughly along [2 3 0], 0.08 roughly along [1 0 0], and next to nothing at right angles to both. The spins mix Rashba's pattern with Dresselhaus's. Their component along any one axis makes up at most 86% of their squared length, with each direction of k weighted by its splitting squared. The points that are equivalent to it, or nearly, have other axes, and over them all the share is 80%. Rashba's pattern makes up 43% of the spins' squared length, with the same weights."]}, "run_times": {"this_property": ["r²SCAN+SOC single point with band energies (14 atoms, 54 k-points, with a search for the band edges over many further k-points): 51 s on 16 vCPUs (AMD EPYC)."]}}